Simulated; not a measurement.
{"material": "amorphous SiO₂/largely crystalline HfO₂ with an oxide layer of Sc, at 10.9×10¹⁴ cations/cm²", "family": "thinner and thicker dipole layers between amorphous silica and largely crystalline hafnia", "design": {"dopant": "Sc", "codopant": null, "share": 50, "cations": 12}, "added_cations_1e14_per_cm2": {"Sc": 10.88}, "method": "Learned potentials made this structure. NEP89 quenched the two films, and PET-MAD relaxed them, and then, with every mass set to 25 u, melted the middle of the stack at 5000 K, held it at 3200 K for 4.5 ps, cooled it to 1400 K in 9 ps and then to 100 K, and relaxed it. r²SCAN at 500 eV (PAW, Γ point, dipole correction) then relaxed it for up to 12 steps, towards 0.12 eV/Å. Atoms tagged 0 stayed where the potentials put them, and those tagged 2 moved as one body. The undoped stacks' and crystalline oxides' values were calculated beforehand in the DFT code, with the same PAW files. A threshold shift is the vacuum step of a blank, which is the same stack with a layer of HfO₂, less this stack's. The blank's layer has as many cations as this one. What HSE06 adds to the blank is taken from a blank with eight. No cell was tested for whether bonds still join the silica to the hafnia.", "check_against_measurements": "At this dose the method failed its check. With La, Al and Y, mean shifts from the blank were 0.37 V off, where predicting no shift gives 0.29, though the three came out in the measured order. From the stack with no layer, which wasn't the check's zero, they were 0.20 V off. The measured values were interpolated or scaled from other doses, and the other elements and quantities are unchecked at this one. Measured with Sc alone, in other stacks: −0.05 V for a whole film of its oxide, with fixed charge taken out (Adachi et al., ECS Transactions 11(4), 157, 2007).", "limits": "There is no silicon channel, gate metal or fixed charge, and the layer was put at the interface by hand. The potentials have no explicit long-range electrostatics. PET-MAD's energies favour large dipoles more than r²SCAN's do, so it probably exaggerates differences between layers. The slab's free faces can set its gap. The melt's height is fixed by an assumed volume for each oxide, which the added thickness mostly repeats.", "note": "This is one small glass. Its step scatters from glass to glass by 0.6 to 1.2 V, depending on the layer, so only the mean of many is a prediction. A state's shares are as the DFT code divides it among the atoms, and another division would give other shares.", "zero_of_the_shifts": "The blank only adds HfO₂ to HfO₂, which should shift nothing, yet its vacuum step lies 0.41 ± 0.05 V from that of the stack with no layer, for an unknown cause. So the zero of these shifts is unsure by about that much, and those from the blank were mostly more negative than the measured ones. This layer's mean shift is negative from the blank and positive from the stack with no layer, so the calculation doesn't show which way it moves a threshold.", "threshold_shift_of_all_cells_V": {"mean": -0.152, "standard_error": 0.078, "cells": 127, "mean_from_the_stack_with_no_layer": 0.263}, "r2SCAN": {"vacuum_step_hafnia_less_silica_eV": -1.286, "slab_gap_eV": 4.278, "highest_filled_state_shares": {"O": 0.95, "Si": 0.0, "Hf": 0.05, "Sc": 0.0}, "lowest_empty_state_shares": {"O": 0.3, "Si": 0.0, "Hf": 0.07, "Sc": 0.62}, "threshold_shift_V": -0.469, "largest_force_left_eV_per_angstrom": 0.105, "dopants": {"Sc": {"effective_coordination_number": 5.07, "oxygen_bond_angstrom": 2.082, "share_of_its_oxygens_on_Si": 0.24, "share_of_its_oxygens_on_Hf": 0.66}}, "Si_O_Si_bridges": 43, "oxygens_on_one_Si": 10, "O_O_bonds": 0}, "structure_from_the_learned_potentials": {"cell_angstrom": [10.5, 10.5, 30.0], "elements": "O O O O O O O O O Si O O Si Si O Si Si Si O O O O O O O Si O O O O O Si O O O O O O O O O O Si Si Si O Si O O O Si O O O Si Si O O Si Si Si O Si O Si Si O O Si O Si Si O Hf O O Hf Hf Hf O O Hf Hf O O O O Hf O O O O Hf Hf Hf Hf Hf O O O O Hf Hf O O O Hf O Hf O O O Hf Hf O O Hf O O Hf O Hf O O O Hf Hf O O O O O O Hf O O O O O O O O O O Sc Sc O O O Sc Sc O O Sc O Sc O O O Sc O O Sc Sc Sc O O O O Sc O O O Sc", "tags": "011011101101010001010010001001110010000111001101111111010001000001001111211122121221111211221111112221122222122211212222221212211111221222121111111111111111111111111111111111", "positions_angstrom": [[2.528, 2.356, 7.898], [2.307, 8.126, 11.212], [10.103, 0.109, 10.85], [9.384, 2.866, 5.625], [1.213, 4.132, 12.996], [9.375, 4.474, 14.082], [10.388, 1.674, 12.814], [5.701, 1.542, 8.283], [3.966, 2.09, 10.428], [2.456, 8.574, 9.666], [9.777, 0.232, 5.895], [1.439, 9.81, 9.332], [1.121, 2.605, 8.672], [0.624, 1.237, 11.442], [4.651, 5.591, 5.355], [5.046, 5.304, 8.51], [5.757, 1.38, 6.67], [10.373, 9.551, 9.664], [10.267, 6.33, 7.711], [6.865, 5.25, 17.228], [6.161, 8.542, 8.013], [0.676, 4.146, 8.515], [4.154, 2.335, 16.189], [8.3, 8.687, 6.343], [2.06, 7.514, 8.496], [2.782, 2.344, 6.279], [4.87, 0.67, 12.407], [6.246, 7.569, 5.57], [6.214, 5.723, 7.478], [10.185, 8.025, 10.192], [2.144, 0.75, 11.952], [9.424, 6.789, 10.89], [2.756, 3.814, 5.591], [6.211, 10.37, 6.196], [6.524, 1.799, 10.69], [10.495, 1.789, 7.83], [9.468, 9.701, 8.349], [2.093, 6.323, 6.186], [4.251, 1.66, 6.057], [3.943, 9.09, 9.293], [0.983, 2.277, 10.248], [5.955, 8.469, 10.744], [6.706, 8.83, 6.516], [8.045, 3.649, 6.212], [3.594, 1.555, 11.928], [2.85, 4.57, 14.92], [3.29, 5.213, 6.174], [7.3, 10.082, 12.135], [7.104, 1.968, 13.221], [4.836, 6.614, 9.415], [2.257, 3.376, 13.994], [5.483, 3.976, 9.368], [8.234, 6.728, 15.08], [8.129, 7.441, 11.575], [1.117, 7.121, 7.225], [6.468, 0.996, 12.122], [1.428, 1.684, 5.63], [7.371, 4.934, 5.383], [9.78, 4.975, 8.477], [0.115, 5.249, 13.387], [6.162, 5.963, 5.872], [6.855, 2.518, 6.235], [9.676, 9.382, 6.778], [8.59, 4.231, 7.651], [10.389, 1.69, 6.199], [5.276, 8.182, 9.324], [3.717, 4.89, 7.704], [0.492, 8.458, 6.533], [6.967, 8.499, 11.982], [9.171, 5.531, 9.889], [5.4, 2.367, 9.657], [6.65, 7.187, 14.833], [3.601, 9.156, 24.645], [5.271, 6.753, 17.243], [5.311, 2.973, 18.716], [1.817, 0.498, 19.101], [1.852, 2.755, 24.214], [1.853, 8.004, 24.212], [0.084, 4.436, 19.018], [7.104, 6.715, 24.581], [3.494, 5.59, 20.929], [3.602, 5.34, 23.114], [5.353, 8.003, 24.213], [9.384, 0.957, 15.253], [8.904, 8.498, 18.943], [9.108, 0.508, 18.854], [5.279, 5.707, 19.132], [0.106, 0.09, 23.114], [7.111, 5.666, 20.957], [0.769, 7.711, 16.568], [0.1, 3.906, 24.638], [5.351, 9.47, 22.825], [0.172, 9.619, 19.391], [5.374, 1.87, 20.564], [5.403, 7.066, 20.589], [8.675, 1.529, 17.027], [7.186, 9.619, 19.218], [5.363, 0.346, 19.224], [0.103, 6.716, 24.581], [3.604, 1.466, 24.587], [1.853, 4.219, 22.823], [3.539, 9.73, 19.375], [3.595, 4.352, 19.19], [8.855, 9.474, 22.821], [1.855, 1.493, 22.633], [8.856, 6.745, 22.627], [8.852, 2.753, 24.207], [0.103, 9.157, 24.639], [8.907, 1.818, 20.477], [7.1, 3.904, 24.634], [5.349, 1.491, 22.627], [7.104, 1.464, 24.578], [8.868, 6.995, 20.498], [1.874, 6.988, 20.487], [5.352, 6.742, 22.629], [1.886, 8.508, 18.939], [5.351, 2.754, 24.208], [8.852, 4.222, 22.82], [8.858, 1.494, 22.625], [0.102, 5.339, 23.112], [1.855, 6.741, 22.629], [7.103, 0.088, 23.112], [0.014, 0.351, 20.996], [3.603, 3.907, 24.64], [3.651, 8.146, 20.707], [7.102, 5.339, 23.112], [3.603, 0.089, 23.118], [3.635, 10.468, 17.342], [1.981, 3.12, 18.492], [8.885, 5.608, 19.036], [3.898, 4.992, 17.198], [3.603, 0.392, 21.014], [1.855, 9.468, 22.821], [8.854, 8.006, 24.209], [7.278, 0.335, 20.868], [3.602, 6.714, 24.584], [0.103, 1.465, 24.584], [5.35, 4.221, 22.818], [7.158, 2.898, 20.598], [7.103, 9.155, 24.638], [8.866, 3.057, 18.497], [0.094, 2.948, 20.47], [5.452, 8.307, 18.749], [1.003, 0.152, 16.522], [8.795, 2.446, 13.988], [2.276, 1.633, 17.019], [0.04, 4.855, 16.943], [10.398, 9.039, 13.707], [1.857, 5.687, 18.842], [0.705, 0.378, 14.483], [9.94, 7.816, 15.172], [3.633, 2.932, 20.661], [7.08, 0.428, 17.27], [4.684, 4.175, 15.628], [10.354, 6.19, 12.078], [5.265, 1.258, 17.377], [6.308, 8.093, 16.128], [0.787, 6.423, 14.344], [5.627, 5.922, 15.024], [7.1, 4.469, 19.162], [1.647, 2.217, 14.964], [3.422, 2.78, 13.008], [1.858, 1.846, 20.573], [2.344, 9.03, 16.407], [8.589, 4.907, 16.214], [7.11, 8.189, 20.7], [7.957, 3.026, 15.873], [6.449, 7.945, 13.415], [0.14, 8.142, 20.774], [1.885, 5.918, 16.572], [3.433, 7.367, 16.642], [2.325, 9.367, 14.428], [0.172, 5.622, 20.869], [1.588, 8.155, 13.055]]}, "structure_after_r2SCAN": {"cell_angstrom": [10.5, 10.5, 30.0], "elements": "O O O O O O O O O Si O O Si Si O Si Si Si O O O O O O O Si O O O O O Si O O O O O O O O O O Si Si Si O Si O O O Si O O O Si Si O O Si Si Si O Si O Si Si O O Si O Si Si O Hf O O Hf Hf Hf O O Hf Hf O O O O Hf O O O O Hf Hf Hf Hf Hf O O O O Hf Hf O O O Hf O Hf O O O Hf Hf O O Hf O O Hf O Hf O O O Hf Hf O O O O O O Hf O O O O O O O O O O Sc Sc O O O Sc Sc O O Sc O Sc O O O Sc O O Sc Sc Sc O O O O Sc O O O Sc", "tags": "011011101101010001010010001001110010000111001101111111010001000001001111211122121221111211221111112221122222122211212222221212211111221222121111111111111111111111111111111111", "positions_angstrom": [[2.528, 2.356, 7.898], [2.416, 8.226, 11.141], [10.245, 0.096, 10.858], [9.384, 2.866, 5.625], [1.509, 4.277, 12.88], [9.713, 4.544, 13.995], [10.626, 1.767, 12.764], [5.701, 1.542, 8.283], [4.051, 2.06, 10.386], [2.494, 8.631, 9.587], [9.777, 0.232, 5.895], [1.488, 9.866, 9.223], [1.121, 2.605, 8.672], [0.784, 1.222, 11.413], [4.651, 5.591, 5.355], [5.046, 5.304, 8.51], [5.757, 1.38, 6.67], [10.442, 9.572, 9.622], [10.267, 6.33, 7.711], [7.432, 5.539, 17.058], [6.161, 8.542, 8.013], [0.676, 4.146, 8.515], [4.561, 2.534, 15.99], [8.3, 8.687, 6.343], [2.06, 7.514, 8.496], [2.782, 2.344, 6.279], [5.053, 0.692, 12.366], [6.246, 7.569, 5.57], [6.214, 5.723, 7.478], [10.316, 8.028, 10.088], [2.305, 0.739, 11.94], [9.536, 6.823, 10.808], [2.756, 3.814, 5.591], [6.211, 10.37, 6.196], [6.635, 1.911, 10.648], [10.495, 1.789, 7.83], [9.468, 9.701, 8.349], [2.093, 6.323, 6.186], [4.251, 1.66, 6.057], [3.978, 9.126, 9.197], [1.084, 2.279, 10.238], [5.958, 8.502, 10.725], [6.706, 8.83, 6.516], [8.045, 3.649, 6.212], [3.756, 1.55, 11.896], [3.211, 4.738, 14.74], [3.29, 5.213, 6.174], [7.476, 10.165, 11.916], [7.314, 1.984, 13.16], [4.835, 6.622, 9.411], [2.534, 3.525, 13.892], [5.509, 4.0, 9.364], [8.674, 6.847, 14.811], [8.234, 7.523, 11.41], [1.117, 7.121, 7.225], [6.635, 1.061, 12.045], [1.428, 1.684, 5.63], [7.371, 4.934, 5.383], [9.78, 4.975, 8.477], [0.395, 5.382, 13.27], [6.162, 5.963, 5.872], [6.855, 2.518, 6.235], [9.676, 9.382, 6.778], [8.59, 4.231, 7.651], [10.389, 1.69, 6.199], [5.28, 8.189, 9.312], [3.717, 4.89, 7.704], [0.492, 8.458, 6.533], [7.105, 8.59, 11.836], [9.188, 5.531, 9.881], [5.465, 2.396, 9.634], [7.097, 7.315, 14.655], [4.175, 9.508, 24.396], [5.751, 6.944, 17.034], [5.831, 3.203, 18.462], [2.409, 0.797, 18.872], [2.426, 3.107, 23.966], [2.426, 8.356, 23.963], [0.624, 4.724, 18.81], [7.677, 7.067, 24.332], [4.042, 5.904, 20.679], [4.175, 5.692, 22.865], [5.926, 8.355, 23.964], [9.743, 1.103, 15.114], [9.454, 8.79, 18.673], [9.614, 0.786, 18.671], [5.807, 5.949, 18.916], [0.679, 0.442, 22.865], [7.666, 5.989, 20.714], [1.249, 7.863, 16.396], [0.673, 4.258, 24.389], [5.924, 9.822, 22.576], [0.737, 9.944, 19.105], [5.931, 2.146, 20.302], [5.951, 7.353, 20.339], [9.159, 1.741, 16.869], [7.726, 9.907, 18.992], [5.906, 0.611, 18.969], [0.676, 7.068, 24.332], [4.177, 1.818, 24.338], [2.426, 4.571, 22.574], [4.123, 9.995, 19.161], [4.132, 4.606, 18.967], [9.428, 9.826, 22.572], [2.428, 1.845, 22.384], [9.429, 7.097, 22.378], [9.426, 3.105, 23.958], [0.677, 9.509, 24.39], [9.453, 2.133, 20.258], [7.673, 4.256, 24.385], [5.922, 1.843, 22.378], [7.677, 1.816, 24.329], [9.434, 7.321, 20.243], [2.429, 7.288, 20.227], [5.926, 7.094, 22.38], [2.461, 8.795, 18.654], [5.924, 3.106, 23.959], [9.425, 4.574, 22.571], [9.431, 1.846, 22.376], [0.675, 5.691, 22.864], [2.428, 7.093, 22.38], [7.676, 0.44, 22.863], [0.598, 0.671, 20.733], [4.176, 4.259, 24.391], [4.193, 8.447, 20.496], [7.675, 5.691, 22.863], [4.176, 0.441, 22.869], [4.142, 10.684, 17.107], [2.504, 3.382, 18.315], [9.445, 5.903, 18.829], [4.422, 5.19, 16.971], [4.182, 0.703, 20.77], [2.429, 9.82, 22.572], [9.427, 8.358, 23.96], [7.804, 0.656, 20.634], [4.176, 7.066, 24.335], [0.676, 1.817, 24.335], [5.923, 4.572, 22.569], [7.703, 3.206, 20.365], [7.676, 9.507, 24.389], [9.409, 3.342, 18.272], [0.632, 3.264, 20.259], [5.956, 8.563, 18.529], [1.364, 0.309, 16.502], [9.035, 2.537, 13.862], [2.731, 1.82, 16.901], [0.533, 5.07, 16.724], [10.738, 9.207, 13.676], [2.392, 5.959, 18.592], [1.072, 0.534, 14.421], [10.303, 7.996, 15.129], [4.201, 3.236, 20.451], [7.596, 0.597, 17.076], [5.064, 4.337, 15.363], [10.474, 6.234, 11.969], [5.774, 1.47, 17.1], [6.844, 8.246, 15.947], [1.095, 6.59, 14.166], [6.079, 6.057, 14.875], [7.653, 4.768, 18.961], [1.942, 2.408, 14.916], [3.639, 2.814, 12.922], [2.409, 2.158, 20.34], [2.803, 9.205, 16.314], [9.055, 5.037, 16.023], [7.662, 8.491, 20.454], [8.272, 3.165, 15.743], [6.684, 8.091, 13.306], [0.711, 8.467, 20.484], [2.358, 6.105, 16.364], [3.921, 7.561, 16.402], [2.681, 9.587, 14.343], [0.743, 5.948, 20.637], [1.923, 8.329, 13.034]]}, "run_times": ["melt and quench of 2 cells with the learned potential PET-MAD, 64 runs (174 atoms): 2,165 to 7,647 s each on 4 vCPUs (AMD EPYC, Intel Xeon).", "r²SCAN relaxation, 128 runs (174 atoms): 92 to 1,336 s each on 16 vCPUs (AMD EPYC, Intel Xeon).", "HSE06 single point, 4 runs (174 atoms): 486 to 856 s each on 16 vCPUs (AMD EPYC, Intel Xeon)."]}